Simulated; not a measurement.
{"formula": "Rb2ZnTe2", "space_group": "Ibam", "property": "electric field gradients and quadrupole couplings", "method": {"name": "r²SCAN+rVV10", "program": "dft", "known_error": "In our tests on 74 crystals, 83 quadrupole couplings of various elements lay typically 10% from the measured ones, and within 25% four times in five, though small ones can be far off."}, "notes": ["The gradients are for atoms at rest. Vzz is the tensor's principal value of largest size. A coupling is the size of eQVzz/h, for the isotope's tabulated quadrupole moment Q (Stone, IAEA, INDC(NDS)-0833, 2021).", "Spin–orbit coupling is left out, which can move the gradients at and beside Te. In our tests it moved some heavy elements' by next to nothing, and Bi's in Bi₂Se₃ by over half.", "The remaining notes are on the crystal's structure and ground state.", "The gap in r²SCAN+rVV10 is typically 20 to 30% too narrow, by our tests.", "With spin–orbit coupling a gap in r²SCAN+rVV10 is usually too narrow, so it needn't be nearer the real one than the gap without."], "caution": "Some of these results are doubtful; see the notes after them.", "values": {"sites": {"Rb": {"Vzz_1e21_V_per_m2": 1.92, "asymmetry": 0.99, "isotope": "87Rb", "quadrupole_coupling_size_MHz": 6.19, "highest_NQR_line_MHz": 3.57}, "Zn": {"Vzz_1e21_V_per_m2": 0.68, "asymmetry": 0.7, "Vzz_axis": "along a", "isotope": "67Zn", "quadrupole_coupling_size_MHz": 1.99, "highest_NQR_line_MHz": 0.554}, "Te": {"Vzz_1e21_V_per_m2": -21.9, "asymmetry": 0.18}}}, "structure": {"cell": {"a": 7.474, "b": 14.497, "c": 7.005}, "sites": [["Rb", "8j", 0.1803, 0.3576, 0], ["Zn", "4a", 0, 0, 0.25], ["Te", "8j", 0.1871, 0.1034, 0]], "relaxed_in": "r²SCAN+rVV10", "starting_structure": "a calculated one, made by putting other elements into a structure from the Materials Project or the Crystallography Open Database and relaxing it with the learned potential PET-OMat"}, "ground_state": {"method": "r²SCAN+rVV10", "program": "dft", "energy_above_hull_meV_per_atom": 0, "magnetic_order": "none"}, "notes_on_the_results": {"notes": ["Where the asymmetry is near 1, Vzz's sign and axis say little."]}, "run_times": {"this_property": ["r²SCAN+rVV10 single point with electric field gradients (10 atoms, 120 k-points): 39 s on 4 vCPUs (Intel Xeon)."]}}